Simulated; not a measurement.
{"series": "Exchange of hydroxide, oxide or water for H₃PO₄, to give B(III) with 1 × phosphate, at a net charge of q", "what_changes": "the net charge q, by protons", "about": "These values are gathered from the members' own records, and the series may have further members that aren't given here. A pair of members is compared in the methods that have both. The methods disagree on it if two put it in opposite orders, each by more than any stated margin, and it's otherwise too close to tell if one is within that margin. Signs are counted likewise. A percentage is null where the mean size is within the margin. Agreement between methods doesn't show that they're right.", "quantities": [{"quantity": "log₁₀ K of exchange, with 12 outer waters", "methods_and_checks": ["Single points in def2-TZVPD and SMD water, with any CCSD(T) in a local approximation (DLPNO) and near its basis limit, on B3LYP-D4's structures and vibrations of the lowest forms that a learned potential proposed, at 25 °C. Any CCSD(T) has ωB97M-V's outer waters. All methods share their arrangements, which scatter by about 6 kJ/mol a solute, so small differences between members may be chance. We found too few measured constants of this sort to check it. As a rough guide, this is the check of our binding constants. Against 553 binding constants that were measured, or follow from measured constants, ωB97M-V's values with 12 outer waters were 2.5 powers of ten off on average (50% of their mean size), with a mean error of +1.8."], "members": [{"member": "q = 0", "note": "[B(OH)₃] + H₃PO₄ ⇌ [B(H₂PO₄)(OH)₂(H₂O)].", "ωB97M-V": -1.2, "PBE0-D3(BJ)": -3.3, "r²SCAN-D4": -2.0}, {"member": "q = −1", "note": "[B(OH)₄]⁻ + H₃PO₄ ⇌ [B(HPO₄)(OH)₂]⁻ + 2 H₂O.", "ωB97M-V": 5.6, "PBE0-D3(BJ)": 5.6, "r²SCAN-D4": 3.7, "CCSD(T)": 6.5}], "agreement": {"margin": 0.5, "all methods": {"on_each_member's_sign": {"agree": 2, "disagree": 0}, "on_each_pair's_order": {"agree": 1, "disagree": 0}}, "PBE0-D3(BJ) against ωB97M-V": {"on_each_member's_sign": {"agree": 2, "disagree": 0}, "on_each_pair's_order": {"agree": 1, "disagree": 0}, "mean_difference": -1.05, "mean_absolute_difference_as_percent_of_the_mean_size": 30.9, "mean_absolute_difference_in_changes_between_members_as_percent_of_their_mean_size": 30.9}, "r²SCAN-D4 against ωB97M-V": {"on_each_member's_sign": {"agree": 2, "disagree": 0}, "on_each_pair's_order": {"agree": 1, "disagree": 0}, "mean_difference": -1.35, "mean_absolute_difference_as_percent_of_the_mean_size": 39.7, "mean_absolute_difference_in_changes_between_members_as_percent_of_their_mean_size": 16.2}}}, {"quantity": "log₁₀ K of exchange, with no outer waters", "methods_and_checks": ["Single points in def2-TZVPD and SMD water, with any CCSD(T) in a local approximation (DLPNO) and near its basis limit, on B3LYP-D4's structures and vibrations of the lowest forms that a learned potential proposed, at 25 °C. Each species' form was chosen by ωB97M-V, allowing for outer waters, and so needn't be its lowest without them, or in another method. We found too few measured constants of this sort to check it. As a rough guide, this is the check of our binding constants. Against 553 binding constants that were measured, or follow from measured constants, ωB97M-V's values with no outer waters were 9.3 powers of ten off on average (185% of their mean size), with a mean error of +9.3."], "members": [{"member": "q = 0", "note": "[B(OH)₃] + H₃PO₄ ⇌ [B(H₂PO₄)(OH)₂] + H₂O.", "ωB97M-V": -2.5, "PBE0-D3(BJ)": -2.6, "r²SCAN-D4": -2.6, "LC-ωPBE-D3(BJ)": -2.5, "CCSD(T)": -2.3}, {"member": "q = −1", "note": "[B(OH)₄]⁻ + H₃PO₄ ⇌ [B(HPO₄)(OH)₂]⁻ + 2 H₂O.", "ωB97M-V": 12.2, "PBE0-D3(BJ)": 12.7, "r²SCAN-D4": 12.4, "LC-ωPBE-D3(BJ)": 12.2, "CCSD(T)": 13.1}], "agreement": {"margin": 0.5, "all methods": {"on_each_member's_sign": {"agree": 2, "disagree": 0}, "on_each_pair's_order": {"agree": 1, "disagree": 0}}, "PBE0-D3(BJ) against ωB97M-V": {"on_each_member's_sign": {"agree": 2, "disagree": 0}, "on_each_pair's_order": {"agree": 1, "disagree": 0}, "mean_difference": 0.2, "mean_absolute_difference_as_percent_of_the_mean_size": 4.1, "mean_absolute_difference_in_changes_between_members_as_percent_of_their_mean_size": 4.1}, "r²SCAN-D4 against ωB97M-V": {"on_each_member's_sign": {"agree": 2, "disagree": 0}, "on_each_pair's_order": {"agree": 1, "disagree": 0}, "mean_difference": 0.05, "mean_absolute_difference_as_percent_of_the_mean_size": 2.0, "mean_absolute_difference_in_changes_between_members_as_percent_of_their_mean_size": 2.0}, "LC-ωPBE-D3(BJ) against ωB97M-V": {"on_each_member's_sign": {"agree": 2, "disagree": 0}, "on_each_pair's_order": {"agree": 1, "disagree": 0}, "mean_difference": 0.0, "mean_absolute_difference_as_percent_of_the_mean_size": 0.0, "mean_absolute_difference_in_changes_between_members_as_percent_of_their_mean_size": 0.0}, "CCSD(T) against ωB97M-V": {"on_each_member's_sign": {"agree": 2, "disagree": 0}, "on_each_pair's_order": {"agree": 1, "disagree": 0}, "mean_difference": 0.55, "mean_absolute_difference_as_percent_of_the_mean_size": 7.5, "mean_absolute_difference_in_changes_between_members_as_percent_of_their_mean_size": 4.8}}}, {"quantity": "the product's shortest bond from the centre to that ligand, in Å", "methods_and_checks": ["B3LYP-D4 in C-PCM water, with no outer waters. Each species' form was chosen by ωB97M-V, allowing for outer waters, and so needn't be its lowest without them, or in another method."], "members": [{"member": "q = 0", "note": "In [B(H₂PO₄)(OH)₂].", "B3LYP-D4": 1.408}, {"member": "q = −1", "note": "In [B(HPO₄)(OH)₂]⁻.", "B3LYP-D4": 1.391}]}]}